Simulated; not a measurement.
{"material": "GaN with B on 12.5% of the cation sites, stress-free", "series": ["Wurtzites with 6 B on cation sites, in a cell of 48 formula units, stress-free: the host changes", "GaN with n B on cation sites, in a cell of 48 formula units, stress-free: the number n changes"], "method": "Plane-wave PAW DFT in our DFT code, with static nuclei, in a neutral periodic cell of 48 formula units, Ga42B6N48. Structures were searched with the learned potential PET-MAD, which also proposed the steps, and relaxed on r²SCAN+rVV10's forces at the k-point (¼, ¼, ¼). Values in r²SCAN, PBEsol and LDA are each relaxed again in that functional, on its own lattice, and HSE06's are single points on the r²SCAN+rVV10 structures. Energies, gaps and charges are taken on four k-points that include Γ, after a search for lower electronic states, which also tries spin in the main method, and in the others if the gap is narrow. A gap is between the last filled and the first empty level there, a defect's included. The smooth cutoff is centred at 570 eV, or 510 eV in HSE06. The cell's size and c/a are free, and it keeps its hexagonal or cubic shape. The cations are in one fixed quasi-random arrangement. Coordinations are Hoppe's effective ones, with their weighted bond lengths. The layered structure is the wurtzite's own cell, relaxed with each column's mean buckling held at zero, so it needn't be a minimum. Rock salt and zinc blende have a quasi-random arrangement of their own. Two cells' levels are lined up by the mean electrostatic potential at their N atoms. There is no vibrational, surface or interface energy.", "known_errors": ["The checks against measurements give mean differences, for r²SCAN+rVV10 unless another method is named. Our marks were set beforehand. A value's is in brackets, and changes between compositions or stresses have to be within 50% of their size, with 80% going the right way.", "The lattice constant a, against AlScN and GaScN films: 0.8% off on 13 values (mark 1%); the changes are 31% off; 9 of 9 go the right way. This met our marks.", "The ratio c/a, against AlScN, AlBN, GaScN and ZnMgO films: 0.9% off on 20 values (mark 1.5%); the changes are 33% off; 12 of 12 go the right way. This met our marks.", "The HSE06 gap, against AlScN, AlBN, AlYN and ZnMgO films: 12% off on 13 values (mark 10%); the changes are 39% off; 7 of 8 go the right way. This missed our marks.", "The dopant's share past which rock salt is lower than wurtzite, against where it first appears in films: 33% off on 4 values (mark 25%). This missed our marks. It's 49% against 35 to 40% in AlScN, 37% against 58% in ZnMgO, and 19% against 30% in AlCrN.", "Other dopants weren't checked, nor the effects of vacancies or strain.", "VASP's r²SCAN+rVV10 differs by 1% on 7 energies (of 339 meV per formula unit on average).", "In undoped crystals, on 33 energies (of 350 meV per formula unit on average), the differences from the RPA are 3% for r²SCAN+rVV10, 5% for r²SCAN, 9% for PBEsol, 6% for LDA and 4% for HSE06.", "A doped cell's stress-free phases are searched twice, the second time harder. So a lower form may remain.", "Another quasi-random arrangement of the dopants changed 36 energies between phases by 5% on average, and 27 meV per formula unit at most."], "energy_over_the_wurtzite_phase_meV_per_formula_unit": {"layered hexagonal (held flat)": {"r²SCAN+rVV10": 414.0, "r²SCAN": 404.4, "PBEsol": 404.8, "LDA": 428.2, "HSE06": 405.0, "methods_agree_on_the_sign": "yes"}, "zinc blende": {"r²SCAN+rVV10": 0.4, "r²SCAN": 1.0, "PBEsol": -1.1, "LDA": -2.3, "HSE06": 5.1, "methods_agree_on_the_sign": "no"}}, "lowest_of_these": {"r²SCAN+rVV10": "wurtzite or zinc blende (within 2 meV)", "r²SCAN": "wurtzite or zinc blende (within 2 meV)", "PBEsol": "zinc blende or wurtzite (within 2 meV)", "LDA": "zinc blende", "HSE06": "wurtzite"}, "changes": {"from": "GaN, stress-free", "the layered hexagonal (held flat) phase's energy over the wurtzite phase's, in meV per formula unit": {"r²SCAN+rVV10": -76.2, "r²SCAN": -91.0, "PBEsol": -63.3, "LDA": -58.8, "HSE06": -84.7, "methods_agree_on_the_sign": "yes"}, "the zinc blende phase's energy over the wurtzite phase's, in meV per formula unit": {"r²SCAN+rVV10": -13.3, "r²SCAN": -13.0, "PBEsol": -12.7, "LDA": -13.1, "HSE06": -13.8, "methods_agree_on_the_sign": "yes"}, "the wurtzite phase's gap, in eV": {"r²SCAN+rVV10": 0.32, "r²SCAN": 0.32, "PBEsol": 0.32, "LDA": 0.32, "HSE06": 0.34, "methods_agree_on_the_sign": "yes"}, "the wurtzite phase's last filled and first empty levels, in eV": {"HSE06": [0.09, 0.42]}}, "phases": {"wurtzite": {"search": "PET-MAD relaxed 51 starts, of which 51 kept this phase, and r²SCAN+rVV10 refined 3.", "r²SCAN+rVV10": {"a_A": 3.099, "c_A": 5.057, "c_over_a": 1.632, "mean_u": 0.3766, "least_and_most_buckling_of_a_column_A": [0.54, 0.77], "volume_per_cation_site_A3": 21.03, "by_element": {"Ga": {"coordination": 4.0, "bond_A": 1.935, "bader_charge_e": 1.66}, "B": {"coordination": 3.8, "bond_A": 1.645, "bader_charge_e": 2.19}, "N": {"coordination": 3.6, "bond_A": 1.864, "bader_charge_e": -1.73}}}, "r²SCAN": {"a_A": 3.105, "c_A": 5.067}, "PBEsol": {"a_A": 3.103, "c_A": 5.065}, "LDA": {"a_A": 3.075, "c_A": 5.022}, "gap_eV": {"r²SCAN+rVV10": 2.69, "r²SCAN": 2.68, "PBEsol": 2.21, "LDA": 2.45, "HSE06": 3.6}}, "layered hexagonal (held flat)": {"r²SCAN+rVV10": {"a_A": 3.163, "c_A": 5.062, "c_over_a": 1.6, "mean_u": 0.5, "least_and_most_buckling_of_a_column_A": [0.0, 0.0], "volume_per_cation_site_A3": 21.94, "by_element": {"Ga": {"coordination": 3.4, "bond_A": 1.904, "bader_charge_e": 1.69}, "B": {"coordination": 2.9, "bond_A": 1.51, "bader_charge_e": 2.26}, "N": {"coordination": 2.7, "bond_A": 1.776, "bader_charge_e": -1.76}}}, "r²SCAN": {"a_A": 3.161, "c_A": 5.148}, "PBEsol": {"a_A": 3.169, "c_A": 5.072}, "LDA": {"a_A": 3.144, "c_A": 5.004}, "gap_eV": {"r²SCAN+rVV10": 2.36, "r²SCAN": 2.36, "PBEsol": 1.9, "LDA": 2.14, "HSE06": 3.25}, "last_filled_and_first_empty_levels'_shifts_from_the_wurtzite_phase_eV": {"HSE06": [0.07, -0.28]}}, "rock salt": {"search": "PET-MAD relaxed 27 starts, of which 0 kept this phase, and r²SCAN+rVV10 refined 2.", "not_found": "In r²SCAN+rVV10 it distorted past our own limit of 0.40 Å rms. It ended 0.91 Å rms from that lattice's sites. That end lies at +603.6 meV per formula unit from the wurtzite phase."}, "zinc blende": {"search": "PET-MAD relaxed 51 starts, of which 51 kept this phase, and r²SCAN+rVV10 refined 2.", "r²SCAN+rVV10": {"a_A": 4.38, "volume_per_cation_site_A3": 21.0, "by_element": {"Ga": {"coordination": 4.0, "bond_A": 1.936, "bader_charge_e": 1.65}, "B": {"coordination": 3.9, "bond_A": 1.644, "bader_charge_e": 2.2}, "N": {"coordination": 3.6, "bond_A": 1.863, "bader_charge_e": -1.72}}}, "r²SCAN": {"a_A": 4.389}, "PBEsol": {"a_A": 4.386}, "LDA": {"a_A": 4.347}, "gap_eV": {"r²SCAN+rVV10": 2.55, "r²SCAN": 2.54, "PBEsol": 2.08, "LDA": 2.32, "HSE06": 3.44}, "last_filled_and_first_empty_levels'_shifts_from_the_wurtzite_phase_eV": {"HSE06": [-0.01, -0.17]}}}, "r²SCAN+rVV10_structure_of_the_wurtzite_phase": {"cell_A": [[9.297, 0.0, 0.0], [0.0, 10.735, 0.0], [0.0, 0.0, 10.114]], "fractional_positions": {"Ga": "0.0009 0.9976 0.0015; 0.1681 0.2507 0.0000; 0.9953 0.1735 0.2504; 0.1698 0.4180 0.2543; 0.0075 0.0004 0.5013; 0.1748 0.2489 0.5008; 0.9993 0.1663 0.7518; 0.1761 0.4236 0.7424; 0.9968 0.4968 0.0066; 0.1727 0.7466 0.9933; 0.9926 0.6626 0.2511; 0.1704 0.9152 0.2574; 0.0057 0.5009 0.4944; 0.1800 0.7443 0.5063; 0.0035 0.6639 0.7513; 0.1761 0.9109 0.7437; 0.3342 0.9989 0.9998; 0.4975 0.2570 0.9927; 0.3371 0.1614 0.2554; 0.5016 0.4254 0.2521; 0.4905 0.2563 0.5055; 0.3353 0.1697 0.7443; 0.3360 0.5010 0.9825; 0.5000 0.7449 0.9997; 0.3395 0.6596 0.2530; 0.5022 0.9105 0.2568; 0.4929 0.7436 0.4994; 0.4925 0.9109 0.7447; 0.6639 0.0008 0.0011; 0.8318 0.2558 0.0070; 0.6657 0.1772 0.2511; 0.6573 0.0039 0.5017; 0.8330 0.2558 0.4951; 0.6610 0.1751 0.7506; 0.8257 0.4173 0.7487; 0.6650 0.4999 0.0056; 0.8282 0.7465 0.0066; 0.8279 0.9131 0.2529; 0.6578 0.5010 0.4919; 0.8298 0.7492 0.4964; 0.6551 0.6580 0.7496; 0.8294 0.9143 0.7512", "B": "0.3351 0.9979 0.5023; 0.4998 0.4235 0.7425; 0.3391 0.5012 0.4993; 0.3403 0.6624 0.7452; 0.8341 0.4239 0.2554; 0.6712 0.6637 0.2534", "N": "0.9984 0.9990 0.1934; 0.1699 0.2491 0.1920; 0.0024 0.1700 0.4392; 0.1943 0.4261 0.4494; 0.0020 0.9946 0.6909; 0.1658 0.2523 0.6889; 0.9970 0.1671 0.9433; 0.1637 0.4173 0.9347; 0.9799 0.4880 0.2015; 0.1688 0.7458 0.1881; 0.0052 0.6727 0.4403; 0.1925 0.9220 0.4508; 0.9964 0.4982 0.6838; 0.1928 0.7321 0.6970; 0.9984 0.6653 0.9433; 0.1683 0.9157 0.9342; 0.3371 0.9946 0.1876; 0.4970 0.2576 0.1860; 0.3360 0.1420 0.4482; 0.4732 0.4272 0.4433; 0.3354 0.0028 0.6634; 0.4958 0.2787 0.6956; 0.3336 0.1648 0.9344; 0.5021 0.4203 0.9085; 0.3335 0.4998 0.1739; 0.5234 0.7342 0.1971; 0.3347 0.6391 0.4440; 0.4764 0.9215 0.4494; 0.3533 0.5094 0.6826; 0.4781 0.7366 0.6920; 0.3367 0.6656 0.9088; 0.4990 0.9132 0.9363; 0.6649 0.0054 0.1925; 0.8298 0.2799 0.1994; 0.6599 0.1738 0.4410; 0.8326 0.4222 0.4156; 0.6606 0.0025 0.6915; 0.8326 0.2502 0.6850; 0.6667 0.1691 0.9410; 0.8303 0.4189 0.9370; 0.6843 0.5111 0.2042; 0.8097 0.7380 0.1997; 0.6637 0.6687 0.4156; 0.8312 0.9205 0.4422; 0.6441 0.4885 0.6866; 0.8271 0.7443 0.6872; 0.6661 0.6638 0.9368; 0.8316 0.9140 0.9423"}}, "run_times": ["one phase's search with PET-MAD, and its r²SCAN+rVV10 relaxations in our DFT code, 3 runs (96 atoms): 137 to 785 s each on 4 vCPUs (AMD EPYC).", "one phase's search with PET-MAD, and its r²SCAN+rVV10 relaxations in our DFT code, 3 runs (96 atoms): 123 to 834 s each on 8 vCPUs (AMD EPYC, Intel Xeon).", "one route's r²SCAN+rVV10 relaxations and elastic bands in our DFT code, with starts and steps from PET-MAD (96 atoms): 869 s on 4 vCPUs (AMD EPYC).", "r²SCAN+rVV10 single points in our DFT code, with a search for lower electronic states and Bader charges (96 atoms): 208 s on 16 vCPUs (AMD EPYC).", "the phases, bands and saddle relaxed again in r²SCAN, in our DFT code, with steps from PET-MAD (96 atoms): 541 s on 8 vCPUs (AMD EPYC).", "r²SCAN single points in our DFT code, with a search for lower electronic states (96 atoms): 41 s on 16 vCPUs (AMD EPYC).", "the phases, bands and saddle relaxed again in PBEsol, in our DFT code, with steps from PET-MAD (96 atoms): 299 s on 8 vCPUs (AMD EPYC).", "PBEsol single points in our DFT code, with a search for lower electronic states (96 atoms): 32 s on 16 vCPUs (AMD EPYC).", "the phases, bands and saddle relaxed again in LDA, in our DFT code, with steps from PET-MAD (96 atoms): 332 s on 8 vCPUs (AMD EPYC).", "LDA single points in our DFT code, with a search for lower electronic states (96 atoms): 29 s on 16 vCPUs (AMD EPYC).", "HSE06 single points in our DFT code, with a search for lower electronic states (96 atoms): 37 s on one H200."]}